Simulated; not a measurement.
{"formula": "Nb2SnC", "space_group": "C2/m", "property": "electric field gradients and quadrupole couplings", "method": {"name": "r²SCAN", "program": "dft", "known_error": "In our tests on 74 crystals, 83 quadrupole couplings of various elements lay typically 10% from the measured ones, and within 25% four times in five, though small ones can be far off."}, "notes": ["The gradients are for atoms at rest. Vzz is the tensor's principal value of largest size. A coupling is the size of eQVzz/h, for the isotope's tabulated quadrupole moment Q (Stone, IAEA, INDC(NDS)-0833, 2021).", "Spin–orbit coupling is left out, which can move the gradients at and beside Sn. In our tests it moved some heavy elements' by next to nothing, and Bi's in Bi₂Se₃ by over half."], "caution": "Some of these results are doubtful; see the notes after them.", "structure": {"cell": {"a": 5.63, "b": 3.182, "c": 7.622, "beta": 109.22}, "sites": [["Nb", "4i", 0.2406, 0, 0.6617], ["Sn", "2a", 0, 0, 0], ["C", "2d", 0, 0.5, 0.5]], "relaxed_in": "r²SCAN", "starting_structure": "a calculated one from the Alexandria database"}, "values": {"sites": {"Nb": {"Vzz_1e21_V_per_m2": 1.33, "asymmetry": 0.15, "Vzz_axis": "at 50° to its shortest bond (to C)", "isotope": "93Nb", "quadrupole_coupling_size_MHz": 10.3, "highest_NQR_line_MHz": 1.71}, "Sn": {"Vzz_1e21_V_per_m2": -29.1, "asymmetry": 0.45}, "C": {"Vzz_1e21_V_per_m2": 0.23, "asymmetry": 0.2}}}, "ground_state": {"method": "r²SCAN", "program": "dft", "energy_above_hull_meV_per_atom": 53, "magnetic_order": "none"}, "notes_on_the_results": {"notes": ["By Löwdin's projections, Nb's d orbitals hold 4.18 electrons, and dxy + dx²−y² − (dxz + dyz)/2 − dz² is −0.04, with z along the axis of Vzz. These counts move charge from anions to cations, so they compare only between sites with like neighbours, and to about 0.03 electron. A positive imbalance makes Vzz more positive, but uneven p orbitals, which aren't counted, often outweigh it.", "At Sn and C, a coarser mesh of k-points may change the gradient by up to a quarter, or by 0.04 × 10²¹ V/m² where it is small.", "The remaining notes are on the crystal's structure and ground state.", "The crystal lies 53 meV per atom above another structure of this formula, one from the Materials Project in space group P6_3/mmc."]}, "run_times": {"this_property": ["r²SCAN single point with electric field gradients, 2 runs (4 atoms): 18 s (6,480 k-points) and 27 s (18,432 k-points) on 16 vCPUs (Intel Xeon).", "r²SCAN single point (4 atoms, 3,528 k-points): 19 s on 16 vCPUs (Intel Xeon).", "Together these used 17 vCPU-minutes."]}}